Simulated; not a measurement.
{"material": "amorphous SiO₂/largely crystalline HfO₂ with an oxide layer of 75% Dy and 25% Gd", "family": "dipole layers between amorphous silica and largely crystalline hafnia", "design": {"dopant": "Gd", "codopant": "Dy", "share": 75}, "added_cations_1e14_per_cm2": {"Dy": 5.44, "Gd": 1.81}, "method": "Learned potentials made this structure. NEP89 quenched the two films, and PET-MAD relaxed them, and then, with every mass set to 25 u, melted the middle of the stack at 5000 K, held it at 3200 K for 4.5 ps, cooled it to 1400 K in 9 ps and then to 100 K, and relaxed it. r²SCAN in VASP at 420 eV (PAW, Γ point, dipole correction) then relaxed it for up to 12 steps, towards 0.12 eV/Å. Atoms tagged 0 stayed where the potentials put them, and those tagged 2 moved as one body. A threshold shift is the vacuum step of a blank, which is the same stack with a layer of HfO₂, less this stack's. The learned potential is poor for open 4f shells, so it melted Y in place of Dy, and only the DFT relaxation tells the two apart. There Dy is trivalent, with its 4f electrons held in the core, so their levels are left out of the gap. The learned potential is poor for open 4f shells, so it melted Y in place of Gd, and only the DFT relaxation tells the two apart. There Gd is trivalent, with its 4f electrons held in the core, so their levels are left out of the gap. Our DFT code has no PAW file of Eu, Gd or Yb with 4f in the core, so VASP calculated these cells. The undoped ones are our DFT code's.", "check_against_measurements": "This method missed its check: for six elements, differences between mean shifts were 0.32 V off, where 0.25 was allowed and predicting no change gives 0.44. That supports a large change's direction, and not its size. The other quantities are unchecked. Measured with Dy alone, in other stacks: about −0.25 V from a 1 nm cap, of which an unknown share reached the interface (Van Elshocht et al., Journal of Vacuum Science and Technology B 27, 209, 2009). Measured with Gd alone, in other stacks: about −0.35 V from a cap of unknown dose, though +0.11 V without the gate's silicon overlayer (Caraveo-Frescas et al., Applied Physics Letters, 2012).", "limits": "There is no silicon channel, gate metal or fixed charge, and the layer was put at the interface by hand. The potentials have no explicit long-range electrostatics. PET-MAD's energies favour large dipoles more than r²SCAN's do, so it probably exaggerates differences between layers. The slab's free faces can set its gap. The melt's height is fixed by an assumed volume for each oxide, which the added thickness mostly repeats.", "note": "This is one small glass. Its step scatters from glass to glass by 0.6 to 1.2 V, depending on the layer, so only the mean of many is a prediction. A state's shares are of its weight inside VASP's PAW spheres, and another division would give other shares.", "caution": "Some of these results are doubtful; see the notes after them.", "zero_of_the_shifts": "The blank only adds HfO₂ to HfO₂, which should shift nothing, yet its vacuum step lies 0.26 ± 0.05 V from that of the stack with no layer, for an unknown cause. So the zero of these shifts is unsure by about that much, and those from the blank were mostly more negative than the measured ones.", "threshold_shift_of_all_cells_V": {"mean": -0.451, "standard_error": 0.075, "cells": 128, "mean_from_the_stack_with_no_layer": -0.186}, "r2SCAN": {"vacuum_step_hafnia_less_silica_eV": -0.242, "slab_gap_eV": 3.989, "highest_filled_state_shares": {"Si": 0.0, "O": 0.95, "Hf": 0.05, "Dy": 0.0, "Gd": 0.0}, "lowest_empty_state_shares": {"Si": 0.09, "O": 0.28, "Hf": 0.12, "Dy": 0.5, "Gd": 0.02}, "threshold_shift_V": -1.779, "largest_force_left_eV_per_angstrom": 0.21, "dopants": {"Dy": {"effective_coordination_number": 5.02, "oxygen_bond_angstrom": 2.248, "share_of_its_oxygens_on_Si": 0.55, "share_of_its_oxygens_on_Hf": 0.59}, "Gd": {"effective_coordination_number": 6.31, "oxygen_bond_angstrom": 2.389, "share_of_its_oxygens_on_Si": 0.14, "share_of_its_oxygens_on_Hf": 0.86}}, "Si_O_Si_bridges": 42, "oxygens_on_one_Si": 12, "O_O_bonds": 0}, "structure_from_the_learned_potentials": {"cell_angstrom": [10.5, 10.5, 29.0], "elements": "Si O O Si O O Si O O O O O O O O O O O Si Si O Si O O O O Si Si O O Si O O Si Si O Si O Si Si O O O O Si Si O O O O O O O Si Si O O O Si Si Si O O Si O O O Si O O O Si O Hf Hf O Hf O O O Hf O O Hf O O O O O O Hf Hf Hf O O O O Hf O Hf Hf O O Hf Hf O O Hf O Hf Hf O Hf O Hf O Hf O O O O O Hf O O Hf O O O Hf O O O O O O O O O O O Hf O Hf O Dy Dy O O O O Gd Dy O Dy O O O O Gd Dy Dy O O", "tags": "11011001011100100110111101100100010001010000011110010010001101101000101011122212211221222112121122221112122112222112111122112212112121122122111211111111111111111111", "positions_angstrom": [[3.885, 9.686, 11.299], [3.359, 6.695, 9.682], [6.627, 9.704, 5.285], [6.962, 9.214, 11.642], [7.317, 8.0, 12.747], [6.718, 4.893, 7.479], [4.509, 2.993, 8.192], [5.873, 2.96, 9.089], [7.6, 8.615, 7.577], [0.535, 1.05, 12.548], [6.036, 4.145, 15.374], [9.262, 9.339, 9.702], [5.556, 5.339, 5.142], [1.045, 4.351, 5.803], [4.151, 9.743, 9.722], [8.348, 3.036, 8.142], [1.243, 9.675, 5.416], [7.675, 4.7, 10.022], [9.023, 5.622, 10.212], [0.204, 8.68, 6.193], [3.959, 0.014, 16.747], [3.299, 10.234, 15.252], [3.205, 8.258, 11.746], [9.63, 7.158, 14.19], [4.457, 6.346, 7.262], [1.815, 9.621, 15.314], [2.29, 7.192, 10.807], [7.862, 9.688, 6.362], [9.864, 2.401, 6.106], [10.381, 4.775, 9.911], [4.021, 10.445, 8.302], [7.293, 3.114, 5.694], [2.915, 6.08, 5.169], [0.343, 3.193, 9.704], [3.371, 5.82, 8.324], [4.822, 3.277, 6.613], [7.117, 3.914, 8.723], [1.04, 0.1, 9.988], [1.555, 5.878, 6.058], [7.503, 4.284, 14.595], [3.652, 4.265, 8.742], [3.831, 10.454, 5.182], [1.917, 5.953, 7.64], [3.85, 1.557, 8.391], [6.113, 4.17, 6.14], [1.502, 1.077, 11.237], [6.942, 8.506, 10.18], [5.347, 9.447, 12.023], [3.267, 1.262, 14.715], [1.891, 1.73, 6.034], [5.171, 9.845, 7.32], [9.635, 2.348, 10.352], [8.015, 0.734, 6.851], [0.844, 2.901, 6.539], [8.492, 6.79, 13.156], [9.223, 9.119, 5.684], [2.683, 10.059, 7.466], [0.941, 3.118, 8.152], [0.351, 9.258, 9.384], [8.142, 8.321, 9.085], [2.395, 0.167, 5.98], [2.983, 0.459, 11.71], [3.787, 5.835, 14.08], [8.362, 2.306, 6.672], [1.094, 8.024, 10.117], [4.749, 7.971, 5.263], [0.517, 7.113, 5.801], [4.431, 6.442, 5.648], [8.804, 6.838, 9.148], [0.293, 8.938, 7.8], [1.627, 2.609, 10.634], [5.069, 9.499, 5.721], [1.784, 6.068, 11.778], [3.364, 3.736, 18.636], [3.443, 7.37, 18.669], [3.69, 9.096, 22.038], [4.807, 7.348, 22.327], [6.172, 0.345, 23.8], [10.234, 9.371, 17.734], [3.688, 5.601, 22.039], [4.805, 0.346, 22.325], [7.472, 10.391, 19.068], [1.227, 5.74, 15.638], [7.47, 9.09, 23.428], [3.69, 2.098, 22.037], [10.194, 7.361, 20.246], [8.94, 5.594, 22.039], [6.216, 2.09, 21.841], [8.614, 0.34, 23.85], [1.277, 4.082, 18.194], [4.4, 5.677, 16.017], [2.222, 9.095, 23.432], [0.644, 5.628, 19.501], [3.366, 3.848, 23.851], [7.682, 8.596, 16.854], [3.634, 3.868, 16.629], [8.614, 3.839, 23.849], [4.804, 3.849, 22.325], [8.619, 7.342, 23.856], [7.467, 2.09, 23.426], [3.78, 0.424, 18.768], [7.298, 4.386, 18.827], [7.74, 0.044, 11.882], [2.219, 2.097, 23.427], [5.808, 9.106, 16.381], [0.923, 3.847, 23.801], [8.941, 9.09, 22.038], [0.59, 9.052, 19.564], [4.958, 5.816, 18.042], [10.058, 7.342, 22.33], [10.054, 3.842, 22.326], [0.97, 9.085, 21.848], [7.47, 5.591, 23.428], [10.471, 0.421, 20.074], [6.442, 8.916, 19.778], [3.371, 7.349, 23.858], [0.2, 2.212, 19.012], [6.595, 0.467, 16.274], [5.088, 0.244, 20.207], [2.738, 5.57, 19.472], [6.218, 9.088, 21.844], [6.178, 7.342, 23.801], [0.118, 4.211, 16.381], [10.2, 3.851, 20.148], [6.173, 3.845, 23.799], [2.219, 5.597, 23.431], [2.449, 1.91, 19.055], [0.966, 2.09, 21.843], [8.82, 1.851, 18.303], [8.598, 0.031, 17.126], [6.217, 5.592, 21.843], [7.857, 3.059, 13.637], [0.967, 5.591, 21.845], [7.316, 7.158, 19.305], [9.936, 5.836, 17.72], [3.365, 0.348, 23.85], [8.939, 2.089, 22.035], [3.276, 7.27, 16.647], [0.928, 7.341, 23.806], [0.924, 0.347, 23.801], [5.839, 7.13, 15.544], [6.054, 5.539, 19.766], [4.859, 7.353, 20.253], [10.055, 0.341, 22.326], [4.476, 9.252, 14.65], [7.91, 6.262, 17.332], [5.049, 2.156, 15.975], [5.09, 8.855, 18.234], [0.461, 2.206, 16.908], [4.854, 3.885, 20.16], [8.604, 4.569, 15.797], [6.868, 2.132, 19.473], [1.681, 5.128, 13.645], [4.989, 2.129, 18.164], [5.091, 7.461, 13.472], [2.614, 9.35, 19.266], [9.366, 0.413, 15.373], [0.587, 3.447, 14.501], [7.374, 5.691, 13.701], [0.833, 7.792, 16.309], [8.906, 1.744, 12.246], [0.761, 1.252, 14.928], [9.047, 6.223, 11.72], [1.4, 7.397, 18.422]]}, "structure_after_r2SCAN": {"cell_angstrom": [10.5, 10.5, 29.0], "elements": "Si O O Si O O Si O O O O O O O O O O O Si Si O Si O O O O Si Si O O Si O O Si Si O Si O Si Si O O O O Si Si O O O O O O O Si Si O O O Si Si Si O O Si O O O Si O O O Si O Hf Hf O Hf O O O Hf O O Hf O O O O O O Hf Hf Hf O O O O Hf O Hf Hf O O Hf Hf O O Hf O Hf Hf O Hf O Hf O Hf O O O O O Hf O O Hf O O O Hf O O O O O O O O O O O Hf O Hf O Dy Dy O O O O Gd Dy O Dy O O O O Gd Dy Dy O O", "tags": "11011001011100100110111101100100010001010000011110010010001101101000101011122212211221222112121122221112122112222112111122112212112121122122111211111111111111111111", "positions_angstrom": [[3.863, 9.67, 11.22], [3.322, 6.672, 9.694], [6.627, 9.704, 5.285], [6.928, 9.253, 11.534], [7.251, 8.046, 12.644], [6.718, 4.893, 7.479], [4.509, 2.993, 8.192], [5.873, 2.96, 9.08], [7.6, 8.615, 7.577], [0.501, 0.814, 12.351], [5.802, 4.124, 15.039], [9.247, 9.337, 9.686], [5.556, 5.339, 5.142], [1.045, 4.351, 5.803], [4.121, 9.63, 9.646], [8.348, 3.036, 8.142], [1.243, 9.675, 5.416], [7.656, 4.724, 10.014], [9.012, 5.635, 10.197], [0.204, 8.68, 6.193], [3.74, -0.042, 16.198], [3.133, 10.105, 14.706], [3.196, 8.238, 11.701], [9.172, 7.097, 14.328], [4.457, 6.346, 7.262], [1.662, 9.463, 14.752], [2.229, 7.21, 10.786], [7.862, 9.688, 6.362], [9.864, 2.401, 6.106], [10.358, 4.778, 9.89], [4.021, 10.445, 8.302], [7.293, 3.114, 5.694], [2.915, 6.08, 5.169], [0.3, 3.192, 9.705], [3.371, 5.82, 8.324], [4.822, 3.277, 6.613], [7.117, 3.914, 8.723], [1.034, 0.212, 9.768], [1.555, 5.878, 6.058], [7.197, 4.206, 14.175], [3.652, 4.265, 8.742], [3.831, 10.454, 5.182], [1.917, 5.953, 7.64], [3.85, 1.557, 8.391], [6.113, 4.17, 6.14], [1.469, 1.06, 11.108], [6.913, 8.447, 10.118], [5.334, 9.493, 11.882], [3.103, 1.142, 14.16], [1.891, 1.73, 6.034], [5.171, 9.845, 7.32], [9.632, 2.34, 10.391], [8.015, 0.734, 6.851], [0.844, 2.901, 6.539], [8.288, 6.777, 13.051], [9.223, 9.119, 5.684], [2.683, 10.059, 7.466], [0.941, 3.118, 8.152], [0.331, 9.317, 9.353], [8.146, 8.304, 9.069], [2.395, 0.167, 5.98], [2.97, 0.465, 11.513], [3.807, 5.571, 13.52], [8.362, 2.306, 6.672], [1.1, 8.135, 10.128], [4.749, 7.971, 5.263], [0.517, 7.113, 5.801], [4.431, 6.442, 5.648], [8.824, 6.83, 9.109], [0.293, 8.938, 7.8], [1.608, 2.673, 10.686], [5.069, 9.499, 5.721], [1.622, 6.088, 11.702], [3.127, 3.722, 18.029], [3.189, 7.309, 18.06], [3.436, 9.045, 21.372], [4.553, 7.297, 21.661], [5.918, 0.294, 23.133], [10.05, 9.428, 17.059], [3.434, 5.55, 21.373], [4.551, 0.296, 21.658], [7.182, 10.316, 18.344], [1.092, 5.457, 14.871], [7.217, 9.039, 22.762], [3.436, 2.048, 21.371], [9.925, 7.322, 19.578], [8.686, 5.543, 21.373], [5.962, 2.04, 21.175], [8.361, 0.29, 23.184], [1.05, 4.05, 17.584], [4.193, 5.538, 15.517], [1.968, 9.044, 22.766], [0.408, 5.594, 18.875], [3.112, 3.797, 23.185], [7.53, 8.641, 16.197], [3.316, 3.762, 15.987], [8.361, 3.788, 23.182], [4.551, 3.798, 21.659], [8.366, 7.291, 23.19], [7.213, 2.039, 22.759], [3.499, 0.411, 18.174], [7.068, 4.329, 18.168], [7.719, 0.072, 11.695], [1.966, 2.046, 22.761], [5.648, 9.091, 15.834], [0.67, 3.796, 23.135], [8.688, 9.039, 21.372], [0.338, 9.014, 18.902], [4.578, 5.632, 17.515], [9.805, 7.291, 21.664], [9.801, 3.791, 21.659], [0.717, 9.034, 21.182], [7.216, 5.54, 22.762], [10.206, 0.354, 19.468], [6.179, 8.861, 19.133], [3.117, 7.298, 23.192], [-0.018, 2.163, 18.492], [6.384, 0.474, 15.693], [4.845, 0.18, 19.556], [2.458, 5.534, 18.894], [5.964, 9.037, 21.178], [5.924, 7.291, 23.135], [-0.099, 4.092, 15.772], [9.946, 3.828, 19.514], [5.92, 3.794, 23.133], [1.965, 5.546, 22.765], [2.202, 1.897, 18.488], [0.712, 2.039, 21.177], [8.618, 1.789, 17.727], [8.394, 0.067, 16.493], [5.964, 5.541, 21.177], [7.367, 2.962, 13.219], [0.714, 5.54, 21.179], [7.032, 7.122, 18.549], [9.808, 5.822, 16.996], [3.112, 0.297, 23.183], [8.685, 2.038, 21.369], [2.994, 7.098, 16.052], [0.674, 7.29, 23.14], [0.67, 0.296, 23.134], [5.655, 7.036, 15.165], [5.862, 5.488, 19.099], [4.63, 7.298, 19.605], [9.802, 0.29, 21.66], [4.314, 9.104, 14.18], [7.791, 6.37, 16.567], [4.842, 2.073, 15.387], [4.838, 8.745, 17.602], [0.254, 2.12, 16.419], [4.625, 3.841, 19.53], [8.408, 4.436, 15.248], [6.601, 2.093, 18.853], [1.83, 4.55, 13.094], [4.692, 2.096, 17.55], [5.043, 7.27, 13.068], [2.353, 9.33, 18.616], [9.068, 0.55, 14.659], [0.266, 3.164, 13.92], [7.09, 5.651, 13.313], [0.636, 7.543, 15.662], [8.873, 1.676, 12.367], [0.636, 1.046, 14.601], [9.049, 6.284, 11.692], [1.164, 7.357, 17.838]]}, "notes_on_the_results": {"known_limit": "Where our DFT code holds a lanthanide's 4f shell in the core, it uses pslibrary's PAW files with an added f projector. That projector was set by agreement with VASP, so a repeat in VASP isn't wholly independent. "}, "run_times": ["melt and quench of 2 cells with the learned potential PET-MAD, 64 runs (164 atoms): 3,601 to 6,739 s each on 4 vCPUs (AMD EPYC).", "r²SCAN relaxation in VASP, 128 runs (164 atoms): 1,107 to 6,938 s each on 16 vCPUs (AMD EPYC, Intel Xeon).", "HSE06 single point in VASP, 4 runs (164 atoms): 1,391 to 2,169 s each on 16 vCPUs (AMD EPYC, Intel Xeon)."]}